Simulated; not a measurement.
{"step": "SiH2I2* → SiHI2* + H*", "covered_by": "Cl*, 10 in the cell, or 9.0 a nm²", "face": "CoSi₂(111)", "about": "Part of a network of reactions for the thermal atomic layer deposition of CoSi2 on itself. The slab was cut from the crystal at rev-vdW-DF2's lattice (a = 5.349 Å), and is 10.7 Å thick, with its lowest 50% of atoms held and Si outermost. In rev-vdW-DF2 it had the lowest surface energy of 18 endings of 9 low-index faces that aren't polar, each in its smallest cell, at chemical potentials midway between those of the film's equilibria with its two neighbouring solids. In rev-vdW-DF2's tests of this slab with Cl, CO and an adatom, a finer k-mesh than the energies' moved an energy of adsorption by up to 0.02 eV (1.6%), a wider cell (where the site was the same) by 0.01 eV (1.2%), and more held layers by 0.09 eV (7.5%), where the percentages are of those energies' mean size.", "method": "Plane-wave PAW DFT in our DFT code. rev-vdW-DF2 made the structures and vibrations, from starts that learned potentials proposed, and r²SCAN+rVV10, optB88-vdW and RPBE are single points on those structures. optB88-vdW is close kin to rev-vdW-DF2, so their agreement shows little. RPBE has no dispersion, so it binds large fragments too weakly, to the slab and to each other. A star marks what is adsorbed. Energies are electronic, with no zero-point energy unless they say so. PET-MAD ran with D3 dispersion. The slab is Co36Si72, with its lowest 54 atoms held, in a cell of 1.12 nm² by 30 Å, with a dipole correction. Its k-mesh is 2×2 shifted for structures and 3×3 shifted for energies, which are extrapolated from a Gaussian smearing of 0.2 eV. Each energy had a search for lower electronic states. rev-vdW-DF2's also tested for a magnet, and the other methods have spin only where it found one. In a bond or a structure the slab's atoms are marked (s) and the layer's (l), and z is from the slab's highest atom under the layer alone. Atoms count as bonded within 1.22 times the sum of their covalent radii plus 0.1 Å, and hollows of different stacking aren't told apart. Wavenumbers are with the slab held still, so by the reduced mass the stretch of a bond to one of its atoms is too low, by up to about half where that atom is much the lighter. The layer is held still too, so the stretch of a heavy atom's bond to one of its light atoms can be several times too low. The layer's copies are spectators, and whatever the equation names is added to them. Every structure has that same count, which stay whole on the slab but are arranged anew, and its energy is taken against the layer alone, as its own search arranged it, which needn't be the lowest way. What is added can squeeze the spectators into the rest of a small cell, which can cost more than on a wide face at this coverage. Only a metal atom that is added, bare or in a complex, may bond to spectators, and not if one of its ligands is their like. Any other bond to one counts as another species, and so as another step. Whether such a layer would form, or last at a process's temperature, isn't tested here. Each reactant and product is at its lowest found, in a cell of its own with the whole layer. But SiH2I2* was sought by landing the free molecule, so a lower form may lie behind a barrier. A path may pass through such a form, and the values still count from the given one.", "the_layer_alone_in_rev-vdW-DF2": {"copies_by_their_bonds": {"Cl to 1 Si": 9, "Cl to 1 Co and 1 Si": 1}, "it_rebuilds_the_face": "It moves atoms of the slab by up to about 1.5 Å."}, "search": "The learned potential PET-MAD began 18 scans and 40 guesses with the bonds half made, tried tops in 112 further arrangements of the spectators, and refined the lowest. DFT tried 3 of its lowest paths, and a lower one may exist. Moves between sites, of the spectators too, are taken to be faster than the step.", "known_errors": ["Against 15 barriers of small molecules on Ru, Rh, Ir and NiAl, derived from measurements (three are those of functionals that match molecular beams, one of them RPBE), the mean absolute error was 0.41 eV (46% of the mean size) in rev-vdW-DF2, 0.50 (55%) in r²SCAN+rVV10, 0.35 (39%) in optB88-vdW and 0.16 (18%) in RPBE. On average rev-vdW-DF2 put the 7 from the gas 0.56 eV (77%) too low, the 5 splittings on the surface 0.29 eV (31%) too low and the 3 recombinations 0.28 eV (22%) too high. In rev-vdW-DF2, 29 differences between them of over 0.2 eV (0.87 on average) were 58% off, and 86% had the right sign. So rev-vdW-DF2 missed our pass mark (0.2 eV and 25%, with differences under 50% off and 85% right in sign). RPBE met it. Trends between faces are barely tested. No measured case had a halogen, a precursor or a large ligand, or was on Mo or a silicide.", "That check is of clean faces. Among spectators only two values were checked, water's binding among O on Ru and CO's barrier to burning among O on Rh (with 0.44 of a layer, against the measured 0.5), and the mean absolute error was 0.18 eV (20% of the mean size) in rev-vdW-DF2, 0.33 (37%) in r²SCAN+rVV10, 0.18 (21%) in optB88-vdW and 0.27 (30%) in RPBE. These are too few for a pass.", "A lower arrangement may exist. A fragment that is no step's reactant has seldom had such a start.", "Of 161 random states and tops on covered faces, a search twice as long from another seed found one lower by over 0.1 eV for 29 (18%), by 1.12 eV at most, and only a higher one for 25. It found one for 1 of the 2 that had none.", "In 14 random cases with no spin in the narrower cells, VASP's r²SCAN+rVV10 gave the saddles' heights over their two ends within 0.008 eV of this program's on average (1.0% of their mean size), and 0.04 eV at worst."], "outcome": "The top is a saddle that was converged on DFT's forces, with a negative curvature along its mode. DFT relaxations from its two sides gave the structures before and after it. Those could stop at 0.05 eV/Å, so either may be a shelf and no true minimum.", "top_above_the_reactants_eV": {"covered": {"rev-vdW-DF2": 2.11, "r²SCAN+rVV10": 2.71, "optB88-vdW": 2.0, "RPBE": 3.2, "range": "1.20 eV, 48% of their mean size (0.71 eV without RPBE)"}, "clean": {"rev-vdW-DF2": 0.33, "r²SCAN+rVV10": 0.27, "optB88-vdW": 0.37, "RPBE": 0.25}}, "top_above_the_free_molecule_eV": {"covered": {"rev-vdW-DF2": 1.73, "r²SCAN+rVV10": 2.31, "optB88-vdW": 1.47, "RPBE": 3.39, "range": "1.92 eV, 86% of their mean size (0.84 eV without RPBE)", "signs": "agree"}, "clean": {"rev-vdW-DF2": -0.2, "r²SCAN+rVV10": -0.27, "optB88-vdW": -0.26, "RPBE": 0.49}}, "top_above_the_products_eV": {"covered": {"rev-vdW-DF2": 1.0, "r²SCAN+rVV10": 2.0, "optB88-vdW": 0.55, "RPBE": 0.29, "range": "1.71 eV, 178% of their mean size (1.45 eV without RPBE)"}, "clean": {"rev-vdW-DF2": 1.51, "r²SCAN+rVV10": 1.68, "optB88-vdW": 1.37, "RPBE": 1.18}}, "reaction_energy_eV": {"covered": {"rev-vdW-DF2": 1.11, "r²SCAN+rVV10": 0.71, "optB88-vdW": 1.45, "RPBE": 2.91, "range": "2.20 eV, 142% of their mean size (0.74 eV without RPBE)", "signs": "agree"}, "clean": {"rev-vdW-DF2": -1.18, "r²SCAN+rVV10": -1.42, "optB88-vdW": -1.0, "RPBE": -0.93}}, "rise_of_the_top_from_the_clean_face_eV": {"rev-vdW-DF2": 1.94, "r²SCAN+rVV10": 2.58, "optB88-vdW": 1.74, "RPBE": 2.9, "range": "1.16 eV, 51% of their mean size (0.84 eV without RPBE)", "signs": "agree"}, "rates": {"about": "By transition-state theory, at kT/h over the highest in free energy of the top and the two sides, with no tunnelling, diffusion or count of equivalent paths. Where two fragments meet, a constant is per site, and is to be multiplied by both coverages. The adsorbate's atoms vibrate harmonically on a rigid slab, with imaginary modes and those under 50 cm⁻¹ raised to that, which understates the entropy of what is loosely bound. They leave out the layer's own vibrations and the entropy of its arrangements.", "°C": [200, 300, 400], "forward": {"rev-vdW-DF2_zero_point_change_to_the_top_eV": -0.11, "rev-vdW-DF2_prefactor_over_the_top_at_300_°C_per_s": "4.8e+12", "log10_rate_constant_per_s": {"rev-vdW-DF2": [-8.7, -4.9, -2.2], "r²SCAN+rVV10": [-15.1, -10.2, -6.7], "optB88-vdW": [-7.5, -3.9, -1.4], "RPBE": [-20.3, -14.5, -10.4], "range": [12.8, 10.6, 9.0], "range_without_RPBE": [7.6, 6.3, 5.3]}}, "backward": {"rev-vdW-DF2_zero_point_change_to_the_top_eV": -0.1, "rev-vdW-DF2_prefactor_over_the_top_at_300_°C_per_s": "4.1e+13", "log10_rate_constant_per_s": {"rev-vdW-DF2": [3.9, 5.7, 6.9], "r²SCAN+rVV10": [-6.8, -3.2, -0.6], "optB88-vdW": [8.7, 9.7, 10.3], "RPBE": [11.4, 11.9, 12.2], "range": [18.2, 15.1, 12.8], "range_without_RPBE": [15.5, 12.9, 10.9]}}, "from_the_gas": {"about": "Of an ideal gas that is trapped at every collision, and then either leaves or takes this step, on 15 sites a nm². It assumes a free way to where the path begins, which may be a ready hole in the layer, so the real chance may be orders of magnitude lower.", "collisions_per_site_and_s_at_10_Pa": [4800.0, 4400.0, 4000.0], "log10_chance_per_collision_if_the_way_in_is_free": {"rev-vdW-DF2": [-22.1, -18.8, -16.5], "r²SCAN+rVV10": [-28.3, -23.9, -20.8], "optB88-vdW": [-19.3, -16.5, -14.5], "RPBE": [-39.7, -33.4, -28.9], "range": [20.4, 16.9, 14.4], "range_without_RPBE": [9.0, 7.4, 6.3]}}}, "in_rev-vdW-DF2": {"apart": {"SiH2I2*": "it lies clear of the slab", "H*": "H to 1 Co and 1 Si", "SiHI2*": "Si to 1 Co"}, "along_the_path": {"before": {"eV_against_the_top_on_the_structures_mesh": -0.95, "parting_Si2–H4_Å": 1.51, "bonded": "no bond to the slab"}, "top": {"eV_against_the_top_on_the_structures_mesh": 0.0, "parting_Si2–H4_Å": 2.11, "bonded": "H to 1 Si"}, "after": {"eV_against_the_top_on_the_structures_mesh": -0.91, "parting_Si2–H4_Å": 3.02, "bonded": "Si to 1 Si; H to 1 Co and 1 Si"}}, "at_the_top": {"bonds_to_the_slab_Å": {"H4–Si(s)": [1.7]}, "own_bonds_Å": {"I1–Si2": 2.47, "Si2–H3": 1.5, "Si2–I5": 2.46}, "bader_charge_e": -0.19, "bader_charges_e": {"I1": -0.39, "Si2": 1.58, "H3": -0.59, "H4": -0.39, "I5": -0.4}, "work_function_eV": {"the_layer_alone": 5.88, "with_it": 5.51}, "wavenumbers_cm-1": "1005i 30 34 42 48 54 86 129 302 365 571 690 706 1234 2109", "to_the_nearest_spectators_Å": ["Si2–Cl(l) 3.22", "H3–Cl(l) 3.31", "I5–Cl(l) 3.62"], "structure_Å": "I1 0.00 0.00 3.54; Si2 -1.87 1.31 2.59; H3 -1.49 2.76 2.68; H4 -1.99 0.48 0.66; I5 -3.79 1.05 4.10; Si(s) -2.04 1.73 -0.50; Cl(l) 0.75 2.41 1.08; Cl(l) 0.04 5.50 1.64; Cl(l) -4.89 2.51 0.98"}}, "notes": ["On the clean face, the saddle's mode hardly changes the reacting Si–H distance, so it's mainly another motion, such as a turn, a slide or an approach to the slab.", "In RPBE the reactant lies above the free molecule at this structure, so barriers and rates from that state mean little there."], "doubts": ["Some of these results are doubtful; see the notes after them."], "notes_on_the_results": {"doubts": ["SiH2I2*, with the layer, moves an atom of the slab by about 1.46 Å, so it doesn't simply lie on the face as that was cut.", "H*, with the layer, moves an atom of the slab by about 1.57 Å, so it doesn't simply lie on the face as that was cut.", "In rev-vdW-DF2 2 of 6 starts of SiHI2* on the clean face didn't stay as they were. The lowest of those became SiHI* + I*, 0.36 eV below the given state, which may be short-lived.", "The top, with the layer, moves an atom of the slab by about 1.3 Å, so it doesn't simply lie on the face as that was cut."]}, "run_times": ["a search for a fragment's layers with the learned potential PET-MAD (126 atoms): 2,509 s on 16 vCPUs (AMD EPYC).", "anneals by molecular dynamics, and relaxations with a learned potential, and not DFT (118 atoms): 99 s on one shared H100.", "relaxations with a learned potential, and not DFT (118 atoms): 2 s on one shared H100.", "rev-vdW-DF2 relaxation of a slab in our DFT code, 5 runs (118 atoms): 76 to 210 s each on 16 vCPUs (AMD EPYC, Intel Xeon).", "rev-vdW-DF2 single point on a slab in our DFT code, with a search for lower electronic states, 4 runs (118 to 123 atoms): 38 to 479 s each on 16 vCPUs (AMD EPYC).", "a search for a fragment's poses with the learned potential PET-MAD (113 atoms): 597 s on 16 vCPUs (AMD EPYC).", "a search for a step's saddles with the learned potential PET-MAD, 2 runs (113 to 123 atoms): 2,567 to 3,983 s each on 16 vCPUs (AMD EPYC, Intel Xeon).", "a search for a fragment's poses among spectators with the learned potential PET-MAD (123 atoms): 745 s on 16 vCPUs (AMD EPYC).", "rev-vdW-DF2 search for a saddle and its ends in our DFT code, with the learned potential PET-MAD choosing the steps (123 atoms): 2,509 s on 16 vCPUs (Intel Xeon).", "r²SCAN+rVV10 single point on a slab in our DFT code, with a search for lower electronic states, 2 runs (118 to 123 atoms): 235 to 272 s each on 16 vCPUs (AMD EPYC).", "optB88-vdW single point on a slab in our DFT code, with a search for lower electronic states, 2 runs (118 to 123 atoms): 70 to 89 s each on 16 vCPUs (AMD EPYC).", "RPBE single point on a slab in our DFT code, with a search for lower electronic states, 2 runs (118 to 123 atoms): 58 to 59 s each on 16 vCPUs (AMD EPYC).", "rev-vdW-DF2 force constants of an adsorbate by finite differences in our DFT code (123 atoms): 770 s on 16 vCPUs (AMD EPYC)."]}